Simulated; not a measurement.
{"series": "B in place of the Ge on the dangling bonds in a stack of Al₂O₃ on Ge(001)", "what_changes": "the site", "about": "These values are gathered from the members' own records, and the series may have further members that aren't given here. A pair of members is compared in the methods that have both. The methods disagree on it if two put it in opposite orders, each by more than any stated margin, and it's otherwise too close to tell if one is within that margin. Signs are counted likewise. A percentage is null where the mean size is within the margin. Agreement between methods doesn't show that they're right.", "quantities": [{"quantity": "the energy that passivation takes up, in eV, with atoms exchanged with their elements and the Fermi level at mid-gap in Ge", "methods_and_checks": ["Plane-wave PAW DFT, with waves that fade out about a cutoff of 510 eV and end at 561, the one k-point (¼, ¼, ¼) and 0.01 eV of Gaussian smearing. The meta-GGA r²SCAN and the screened hybrid HSE06 each relaxed all the atoms, at a fixed lattice. The learned potential PET-MAD proposed the forms. Each defect is in its lowest held charge, and a group such as OH is whole unless a note says otherwise. A layer's band edges are calculated apart, in the same functional on a k-mesh, and lined up by the potential at its inner atoms. They are the bulk material's, and lack a thin layer's confinement, though a monolayer's are those of the lone sheet. A crystal's have r²SCAN's shift from spin–orbit coupling, which nothing else has, and a glass's lie in the tails of its bands. Against 10 measured activation energies of H₂'s reaction with dangling bonds and of the H's loss, with zero-point terms, HSE06 was 0.35 eV off on average (16% of their size). That missed our marks, but beat predicting no change between like cases. The others' mean misses were: HISS 0.36 eV (17%), r²SCAN 0.39 eV (18%). At the Si and Ge of a channel, its barriers counted from H₂ in the gas were on average 0.33 eV too low (21%), and its energies to free an H atom 0.48 eV too high (18%). Some of the measured barriers count from H₂ dissolved in the oxide, which could move that first error by 0.1 eV (6%) either way. Those are all in Si, SiGe, SiC or SiO₂, and no other material's, passivant's or step's energy was checked. r²SCAN's anharmonic X–H stretches were on average 2.6% from 12 measured ones, some of them on free surfaces. That failed our check, as it did no better between like cases than predicting no change. Against 10 measured levels of dangling bonds at Si and SiC under SiO₂, HSE06 was 0.58 eV off on average (28% of the gap). That failed our check, as it did no better between like cases than predicting no change. On Si its +1/0 levels were on average 0.31 eV too low (28%), and its 0/−1 levels 0.13 eV too high (12%). On SiC those of a C adatom over a second-layer C, which may not be the measured centre, were 2.01 eV too high (62%). Against 46 measured levels of main-group defects in bulk crystals, placed in the middle of such stacks' channels, HSE06 gave a value for 43, and was 0.13 eV off on average (7% of the gap). That missed our marks, but beat predicting no change between like cases. Against 24 measured levels of transition metals placed likewise, HSE06 was 0.18 eV off on average (13% of the gap). That passed our check. Against 9 measured levels in insulators, which are less surely assigned, HSE06 gave a value for 7, and was 0.54 eV off on average (8% of the insulator's calculated gap), mostly too low. That missed our marks, but beat predicting no change between like cases. Against 36 measured valence offsets at insulators, HSE06 was 0.73 eV off on average (36% of their size), mostly too low. That missed our marks, but beat predicting no change between like cases. HSE06's isotropic hyperfine couplings were a median of 22% from 9 measured ones. That missed our marks, but beat predicting no change between like cases. For Al₂O₃ on Ge(001), the HSE06 barrier for holes from Ge into amorphous Al₂O₃, as a mean over its interfaces, is 0.90 eV (28%) under one laboratory's measurement. "], "members": [{"member": "a dangling bond on Ge, backed by three Ge, at H116, 0.5 Å into the Ge from interface 2, the lower (001) face of Ge under Al₂O₃", "note": "At mid-gap HSE06 has the charge −1 when bare, and 0 with the passivant.", "HSE06": 1.19, "HISS": 1.09, "r²SCAN": 1.21}, {"member": "a dangling bond on Ge, backed by two Ge and one O, at H102, 0.8 Å into the Ge from interface 1, the upper (001) face of Ge under Al₂O₃", "note": "At mid-gap HSE06 has the charge −1 when bare, and 0 with the passivant. With the passivant: In HSE06 these atoms have left their sites in the clean stack, by up to 1.8 Å: in charge −1 and −2, O99. The energies and levels of such a charge include that rearrangement.", "HSE06": -0.47, "HISS": -0.56, "r²SCAN": -0.41}], "agreement": {"margin": 0.05, "all methods": {"on_each_member's_sign": {"agree": 2, "disagree": 0}, "on_each_pair's_order": {"agree": 1, "disagree": 0}}, "HISS against HSE06": {"on_each_member's_sign": {"agree": 2, "disagree": 0}, "on_each_pair's_order": {"agree": 1, "disagree": 0}, "mean_difference": -0.095, "mean_absolute_difference_as_percent_of_the_mean_size": 11.4, "mean_absolute_difference_in_changes_between_members_as_percent_of_their_mean_size": 0.6}, "r²SCAN against HSE06": {"on_each_member's_sign": {"agree": 2, "disagree": 0}, "on_each_pair's_order": {"agree": 1, "disagree": 0}, "mean_difference": 0.04, "mean_absolute_difference_as_percent_of_the_mean_size": 4.8, "mean_absolute_difference_in_changes_between_members_as_percent_of_their_mean_size": 2.4}}}, {"quantity": "the level 0/−1 with the passivant, in eV over the valence edge of Ge", "methods_and_checks": ["Plane-wave PAW DFT, with waves that fade out about a cutoff of 510 eV and end at 561, the one k-point (¼, ¼, ¼) and 0.01 eV of Gaussian smearing. The meta-GGA r²SCAN and the screened hybrid HSE06 each relaxed all the atoms, at a fixed lattice. The learned potential PET-MAD proposed the forms. Each defect is in its lowest held charge, and a group such as OH is whole unless a note says otherwise. A layer's band edges are calculated apart, in the same functional on a k-mesh, and lined up by the potential at its inner atoms. They are the bulk material's, and lack a thin layer's confinement, though a monolayer's are those of the lone sheet. A crystal's have r²SCAN's shift from spin–orbit coupling, which nothing else has, and a glass's lie in the tails of its bands. Against 10 measured activation energies of H₂'s reaction with dangling bonds and of the H's loss, with zero-point terms, HSE06 was 0.35 eV off on average (16% of their size). That missed our marks, but beat predicting no change between like cases. The others' mean misses were: HISS 0.36 eV (17%), r²SCAN 0.39 eV (18%). At the Si and Ge of a channel, its barriers counted from H₂ in the gas were on average 0.33 eV too low (21%), and its energies to free an H atom 0.48 eV too high (18%). Some of the measured barriers count from H₂ dissolved in the oxide, which could move that first error by 0.1 eV (6%) either way. Those are all in Si, SiGe, SiC or SiO₂, and no other material's, passivant's or step's energy was checked. r²SCAN's anharmonic X–H stretches were on average 2.6% from 12 measured ones, some of them on free surfaces. That failed our check, as it did no better between like cases than predicting no change. Against 10 measured levels of dangling bonds at Si and SiC under SiO₂, HSE06 was 0.58 eV off on average (28% of the gap). That failed our check, as it did no better between like cases than predicting no change. On Si its +1/0 levels were on average 0.31 eV too low (28%), and its 0/−1 levels 0.13 eV too high (12%). On SiC those of a C adatom over a second-layer C, which may not be the measured centre, were 2.01 eV too high (62%). Against 46 measured levels of main-group defects in bulk crystals, placed in the middle of such stacks' channels, HSE06 gave a value for 43, and was 0.13 eV off on average (7% of the gap). That missed our marks, but beat predicting no change between like cases. Against 24 measured levels of transition metals placed likewise, HSE06 was 0.18 eV off on average (13% of the gap). That passed our check. Against 9 measured levels in insulators, which are less surely assigned, HSE06 gave a value for 7, and was 0.54 eV off on average (8% of the insulator's calculated gap), mostly too low. That missed our marks, but beat predicting no change between like cases. Against 36 measured valence offsets at insulators, HSE06 was 0.73 eV off on average (36% of their size), mostly too low. That missed our marks, but beat predicting no change between like cases. HSE06's isotropic hyperfine couplings were a median of 22% from 9 measured ones. That missed our marks, but beat predicting no change between like cases. For Al₂O₃ on Ge(001), the HSE06 barrier for holes from Ge into amorphous Al₂O₃, as a mean over its interfaces, is 0.90 eV (28%) under one laboratory's measurement. "], "members": [{"member": "a dangling bond on Ge, backed by three Ge, at H116, 0.5 Å into the Ge from interface 2, the lower (001) face of Ge under Al₂O₃", "HSE06": 0.42, "HISS": 0.65, "TASK": 0.41, "r²SCAN": 0.16}, {"member": "a dangling bond on Ge, backed by two Ge and one O, at H102, 0.8 Å into the Ge from interface 1, the upper (001) face of Ge under Al₂O₃", "note": "With the passivant: In HSE06 these atoms have left their sites in the clean stack, by up to 1.8 Å: in charge −1 and −2, O99. The energies and levels of such a charge include that rearrangement.", "HSE06": 0.41, "HISS": 0.59, "TASK": 0.28, "r²SCAN": 0.14}], "agreement": {"margin": 0.05, "HISS against HSE06": {"on_each_member's_sign": {"agree": 2, "disagree": 0}, "on_each_pair's_order": {"agree": 0, "disagree": 0, "too_close_to_tell": 1}, "mean_difference": 0.205, "mean_absolute_difference_as_percent_of_the_mean_size": 49.4, "mean_absolute_difference_in_changes_between_members_as_percent_of_their_mean_size": null}, "TASK against HSE06": {"on_each_member's_sign": {"agree": 2, "disagree": 0}, "on_each_pair's_order": {"agree": 0, "disagree": 0, "too_close_to_tell": 1}, "mean_difference": -0.07, "mean_absolute_difference_as_percent_of_the_mean_size": 16.9, "mean_absolute_difference_in_changes_between_members_as_percent_of_their_mean_size": null}, "r²SCAN against HSE06": {"on_each_member's_sign": {"agree": 2, "disagree": 0}, "on_each_pair's_order": {"agree": 0, "disagree": 0, "too_close_to_tell": 1}, "mean_difference": -0.265, "mean_absolute_difference_as_percent_of_the_mean_size": 63.9, "mean_absolute_difference_in_changes_between_members_as_percent_of_their_mean_size": null}}}]}